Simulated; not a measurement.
{"formula": "Ca2CrNi3P4", "space_group": "P-4m2", "property": "relaxed structure and formation energy", "method": {"name": "r²SCAN", "program": "dft", "known_error": "On magnetic metals in our tests, it missed measured formation enthalpies by 0.08 eV per atom and volumes by 2% on average. Its competing phases and elements may have used any of our builds. Put on one zero, their energies agreed within 0.13 meV per atom in nine of ten, but about one magnetic run in fifty ended in another state."}, "notes": ["A learned potential took the relaxation's first steps, and DFT finished it. No distortion of lower symmetry was looked for, except any that an order of spins or orbitals brings, so the crystal may be unstable against one.", "The hull is built from a list of measured and predicted phases of these elements, in the same method. Most of those were relaxed by a learned potential and then loosely by DFT, which in a few left the potential's cell as it was.", "In our tests the cohesive energies of 22 transition metals missed by 0.4 eV per atom on average, and a compound carries its elements' errors in proportion.", "The states at the Fermi level are averaged over about 0.1 eV.", "A label such as Ni1 counts that element's sites, in the structure's order.", "Our list of phases has no other structure of this formula, so none was compared.", "r²SCAN puts the magnetic metals Cr, Fe and Co too low in energy beside many of their compounds, so one that has been made can seem unstable, most of all where that element is among its competing phases. In our tests, the formation energies of CoSb, Co₂P, Zr₂Co, HfCo₂, FeGe, FeSi and Cr₃Si lay about 0.1 to 0.2 eV per atom above measured ones, but those of Pt's alloys with Cr or Fe (CrPt₃, FePt, FePt₃ and Fe₃Pt) lay about as far below.", "r²SCAN can give a metal moments that are too large, or that the real one lacks, and can choose the wrong order."], "values": {"formation_energy_eV_per_atom": -0.856, "energy_above_hull_meV_per_atom": 47, "cohesive_energy_eV_per_atom": 4.37, "band_gap_eV": 0.0, "states_at_fermi_level_per_eV_per_atom": 0.37, "unenhanced_sommerfeld_coefficient_mJ_per_K2_per_mol_of_atoms": 0.86, "density_g_per_cm3": 4.83, "volume_Å3_per_atom": 14.87, "magnetic_order": "ferrimagnetic", "kind_of_order_is_decided_in_this_method": true, "net_moment_μB_per_formula_unit": 2.62, "dimensions_of_bonding": 3, "is_polar": false, "nearest_neighbours_Å": {"Ni–P": 2.25, "Cr–P": 2.39, "Ca–P": 3.0}, "neighbours": {"Ca": "8 P (4 at 3.00 and 4 at 3.03 Å) and 4 Ni at 3.03 Å", "Cr": "4 P at 2.39 Å and 4 Ni at 2.80 Å [CrP₄ tetrahedron]", "Ni1": "4 P at 2.39 Å and 4 Cr at 2.80 Å [NiP₄ tetrahedron]", "Ni2": "5 P (4 at 2.25 and 1 at 2.32 Å) [distorted NiP₅ square pyramid]", "P1 and P2": "4 Ni at 2.25 Å and 4 Ca at 3.00 Å", "P3": "3 Ni (1 at 2.32 and 2 at 2.39 Å), 2 Cr at 2.39 Å and 4 Ca at 3.03 Å"}, "shortest_distances_of_other_pairs_Å": {"Ca–Cr": 3.18, "Ni–Ni": 3.53, "Ca–Ca": 3.96, "Cr–Cr": 3.96}, "lowest_mixture_of_other_formulas": [{"formula": "CaNi2P2", "space_group": "I4/mmm", "share_of_atoms": 0.5, "formation_energy_eV_per_atom": -0.927, "structure_is_from": "the Materials Project"}, {"formula": "CrNiP", "space_group": "Pnma", "share_of_atoms": 0.3, "formation_energy_eV_per_atom": -0.612, "structure_is_from": "the Materials Project"}, {"formula": "CaP", "space_group": "P-62m", "share_of_atoms": 0.2, "formation_energy_eV_per_atom": -1.283, "structure_is_from": "the Materials Project"}], "energy_above_that_mixture_meV_per_atom": 47}, "structure": {"cell": {"a": 3.958, "c": 9.491}, "sites": [["Ca", "2g", 0, 0.5, 0.2627], ["Cr", "1a", 0, 0, 0], ["Ni", "1b", 0.5, 0.5, 0], ["Ni", "2g", 0, 0.5, 0.6137], ["P", "1c", 0.5, 0.5, 0.5], ["P", "1d", 0, 0, 0.5], ["P", "2g", 0, 0.5, 0.8582]], "relaxed_in": "r²SCAN", "before_relaxation": {"source": "a calculated one from the Alexandria database", "space_group": "P-4m2", "cell": {"a": 3.977, "c": 9.475}, "sites": [["Ca", "2g", 0, 0.5, 0.2618], ["Cr", "1a", 0, 0, 0], ["Ni", "1b", 0.5, 0.5, 0], ["Ni", "2g", 0, 0.5, 0.6169], ["P", "1c", 0.5, 0.5, 0.5], ["P", "1d", 0, 0, 0.5], ["P", "2g", 0, 0.5, 0.8624]]}}, "notes_on_the_results": {"notes": ["Through its 8 P, Ca shares faces with 4 Ca and 5 Ni, edges with 4 Ca, 2 Cr and 2 Ni, and corners with 4 Ca, 4 Cr and 8 Ni. Through its 4 P, Cr shares edges with 4 Ca and 4 Ni, and corners with 8 Ca, 4 Cr (Cr–P–Cr 112°) and 4 Ni. Through its 4 P, Ni1 shares edges with 4 Ca and 4 Cr, and corners with 8 Ca and 8 Ni (Ni–P–Ni 112 to 124°). Through its 5 P, Ni2 shares faces with 5 Ca, edges with 4 Ni, and corners with 4 Ca, 2 Cr and 6 Ni (Ni–P–Ni 123 to 124°).", "The formation energy is relative to fcc Ca, antiferromagnetic bcc Cr, ferromagnetic fcc Ni and black P (measured enthalpies usually start from red P or else from white P, which lies higher)."]}, "run_times": {"relaxation_and_ground_state": ["The learned potential PET-OMat, first guess at the structure, which DFT may not use (10 atoms): 7 s on 4 vCPUs (AMD EPYC).", "r²SCAN single point, 2 runs (10 atoms, spin-polarised): 27 s (64 k-points) and 69 s (294 k-points, light settings) on 4 vCPUs (AMD EPYC).", "r²SCAN relaxation, 4 runs (spin-polarised): from 17 s (10 atoms, 256 k-points, 5 steps) to 87 s (40 atoms, 72 k-points, 5 steps) on 16 vCPUs (AMD EPYC), summing to 2.7 min.", "r²SCAN single point, 6 runs (10 atoms): from 11 s (294 k-points, light settings) to 50 s (588 k-points, spin-polarised) on 4 vCPUs (AMD EPYC), summing to 2.5 min.", "r²SCAN single point, 10 runs (spin-polarised): from 15 s (20 atoms, 150 k-points, light settings) to 3.3 min (40 atoms, 256 k-points) on 16 vCPUs (AMD EPYC), summing to 7.9 min.", "r²SCAN single point with band energies (10 atoms, 1,024 k-points, bands at 160 k-points, spin-polarised): 30 s on 16 vCPUs (AMD EPYC).", "Together these used 3.3 vCPU-hours."]}}